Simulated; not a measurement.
{"material": "amorphous Ge₅₁Ta₄₉ oxide", "family": "optical oxide films and glasses", "design": {"base": "Ge", "second": "Ta", "second_percent": 49, "third": null, "third_percent": 0, "fourth": null, "fourth_percent": 0}, "nominal_atomic_percent": {"Ge": 15.72, "O": 69.18, "Ta": 15.1}, "method": "One cell of this glass, which learned potentials quenched from the melt and DFT then relaxed. One cell's values scatter about the glass's. Springs kept the hot anions from pairing. So fast a quench leaves more disorder than a real glass has, and the composition may really crystallise or unmix. VASP then calculated the cells in r²SCAN+rVV10 at one k-point, without spin. A cell counts as relaxed if no force is over 0.15 eV/Å. A learned potential proposes how the ions follow a strain or a field, and directions in which it slides are pinned. That can leave one cell's modulus a fifth too high. The moduli are Voigt's averages, an upper bound. Neighbours are counted within 1.32 times the cation's usual distance to its three nearest anions, and their means are over the cations. The mean bond length averages each kind of bond's median. The formation energy is from the elements' crystals and molecules, whose runs had their own cutoff and k-meshes, with no correction. The electrons' responses are plain r²SCAN's. The spectrum is of independent electrons on a finer mesh, with the empty bands raised by HSE06's shift. Tauc's line is fitted where α is 30,000 to 200,000 per cm, and no gap is given where it ends well below the cells' lowest transitions. The index is at 633 nm, from ε∞ in a finite field, with that spectrum's dispersion.", "check_against_measurements": {"summary": "Against measurements on dense films and bulk glasses of oxides and oxynitrides, this method's mean error, and its root-mean-square error in a change, were: density 1% low and 5% (45 cases); Young's modulus 18% low and 21% (29 cases); index 1% high and 3% (34 cases); dielectric constant κ 3% low and 37% (76 cases); Tauc gap 13% low and 23% (31 cases, and 1 with no value). Over amorphous materials of all sorts, they were 1% high and 2% for 50 bond lengths, and 1% high and 13% for 53 coordination numbers. No formation energy or thermal conductivity was compared.", "properties": {"density": {"bar": "met", "least_change_taken_as_resolved": "12%"}, "Young's modulus": {"bar": "missed, with an error in a change of 21% (23% among films), against a bar of 11% and 64% for predicting no change", "least_change_taken_as_resolved": "26%"}, "refractive index": {"bar": "missed, with an error in a change of 4.1% among films, against a bar of 3.5% and 19% for predicting no change", "least_change_taken_as_resolved": "7%"}, "dielectric constant κ": {"bar": "missed, with an error in a change of 37% (45% among films), against a bar of 15% and 90% for predicting no change", "least_change_taken_as_resolved": "57%"}, "Tauc gap": {"bar": "missed, with an error in a change of 23%, against a bar of 9% and 39% for predicting no change", "least_change_taken_as_resolved": "26%"}, "mean bond length": {"bar": "missed, with an error in a change of 2.7% among films, against a bar of 2% and 22% for predicting no change", "least_change_taken_as_resolved": "4%"}, "mean coordination number": {"bar": "missed, with an error in a change of 13% (15% among films), against a bar of 10% and 69% for predicting no change", "least_change_taken_as_resolved": "17%"}}}, "atoms_in_the_cell": {"Ge": 16, "O": 67, "Ta": 14}, "density_g_per_cm3": 5.934, "youngs_modulus_gpa": 86.391, "mean_coordination": 5.133, "mean_bond_length_angstrom": 1.884, "formation_energy_ev_per_atom": -2.351, "static_dielectric_constant": 10.732, "refractive_index": 1.917, "tauc_gap_ev": 4.796, "bulk_modulus_gpa": 74.861, "shear_modulus_gpa": 33.033, "electronic_dielectric_constant": 3.555, "hse06_gap_between_levels_at_gamma_ev": 4.661, "failures": [], "structure_from_the_learned_potential": {"cubic_cell_side_angstrom": 11.142, "positions_angstrom": {"Ge": [[8.635, 8.729, 6.758], [9.553, 2.264, 8.525], [2.386, 3.978, 3.259], [4.894, 10.19, 3.509], [6.063, 6.652, 6.855], [3.877, 4.656, 8.044], [7.563, 10.762, 5.622], [8.424, 6.107, 0.169], [4.266, 0.586, 6.321], [0.331, 6.756, 11.043], [5.456, 3.776, 3.532], [8.397, 4.445, 2.784], [8.442, 5.514, 5.614], [2.427, 2.274, 9.668], [0.322, 8.012, 8.238], [5.723, 6.565, 9.83]], "O": [[7.703, 7.271, 1.282], [5.811, 2.771, 4.903], [2.542, 7.333, 5.757], [0.279, 1.446, 5.034], [11.001, 7.389, 1.531], [1.471, 2.31, 11.121], [3.208, 9.527, 0.203], [8.302, 0.661, 0.158], [10.067, 5.942, 6.031], [4.002, 6.814, 2.663], [7.906, 2.774, 8.168], [8.218, 5.802, 3.877], [5.189, 3.505, 7.628], [1.226, 2.136, 8.406], [7.911, 7.195, 6.323], [7.333, 9.875, 7.171], [4.394, 5.887, 6.764], [5.339, 9.022, 2.171], [3.929, 10.094, 6.897], [5.796, 1.071, 6.872], [4.502, 0.264, 2.184], [2.393, 2.702, 4.508], [2.151, 8.679, 2.348], [8.106, 1.286, 5.89], [6.314, 7.416, 8.412], [2.698, 1.337, 6.548], [10.125, 2.959, 10.016], [1.773, 0.757, 2.397], [10.269, 1.862, 1.424], [2.333, 4.291, 7.011], [0.463, 5.023, 10.92], [6.95, 5.081, 6.61], [9.097, 4.782, 1.191], [9.73, 6.74, 10.4], [0.426, 4.079, 5.392], [5.823, 10.416, 11.019], [7.955, 10.038, 1.938], [6.844, 3.702, 2.451], [9.01, 9.699, 5.31], [0.768, 8.036, 9.895], [3.879, 0.323, 4.558], [3.272, 3.721, 9.454], [3.862, 8.919, 4.332], [8.402, 3.641, 5.604], [3.574, 1.007, 10.093], [9.512, 0.499, 8.649], [6.356, 10.586, 4.39], [2.23, 6.786, 0.407], [10.412, 2.54, 6.976], [5.31, 5.336, 4.28], [7.866, 9.091, 10.369], [9.071, 0.927, 3.595], [1.064, 3.884, 2.161], [1.461, 10.115, 4.717], [1.31, 9.17, 7.366], [0.82, 6.491, 7.539], [3.985, 3.623, 2.569], [10.361, 10.347, 0.202], [7.045, 5.536, 10.381], [10.635, 10.079, 2.751], [5.551, 7.634, 5.488], [2.414, 5.433, 4.299], [9.662, 3.44, 3.46], [9.809, 8.622, 8.058], [4.25, 5.852, 9.345], [5.24, 7.622, 0.038], [0.336, 7.33, 4.412]], "Ta": [[9.487, 0.205, 1.837], [0.431, 8.476, 2.905], [4.205, 11.047, 0.356], [9.606, 2.215, 4.897], [4.118, 6.763, 4.566], [1.933, 0.819, 4.112], [9.004, 10.592, 10.149], [6.684, 2.909, 6.685], [0.035, 3.332, 0.508], [3.508, 7.803, 1.136], [0.807, 5.919, 5.705], [6.876, 8.947, 0.92], [2.554, 9.215, 5.954], [1.307, 2.728, 6.569]]}}, "structure_relaxed_by_dft": {"cubic_cell_side_angstrom": 11.008, "positions_angstrom": {"Ge": [[8.465, 8.717, 6.725], [9.405, 2.17, 8.415], [2.442, 3.985, 3.042], [4.637, 10.066, 3.563], [6.035, 6.572, 6.816], [3.833, 4.542, 7.964], [7.243, 10.735, 5.667], [8.423, 6.223, 0.247], [4.181, 0.535, 6.467], [0.436, 6.717, 10.85], [5.496, 3.815, 3.414], [8.47, 4.45, 2.779], [8.431, 5.447, 5.59], [2.28, 2.197, 9.63], [0.311, 8.023, 8.139], [5.733, 6.492, 9.777]], "O": [[7.693, 7.355, 1.398], [5.681, 2.726, 4.76], [2.515, 7.274, 5.765], [0.527, 1.293, 5.106], [11.004, 7.068, 1.549], [1.353, 2.266, 0.086], [3.23, 9.323, 10.988], [8.435, 0.549, 10.973], [10.038, 5.578, 6.213], [3.99, 6.698, 2.637], [7.763, 2.66, 8.046], [8.332, 5.83, 3.857], [5.094, 3.357, 7.488], [1.111, 1.888, 8.363], [7.921, 7.107, 6.298], [7.099, 9.75, 7.187], [4.371, 5.773, 6.683], [5.101, 9.158, 2.069], [3.705, 9.972, 7.099], [5.841, 0.923, 6.65], [3.566, 0.149, 2.411], [2.43, 2.406, 3.834], [2.107, 8.582, 2.173], [8.021, 1.328, 5.726], [6.284, 7.358, 8.357], [2.996, 1.771, 6.625], [9.969, 2.988, 9.817], [0.687, 0.56, 2.249], [9.879, 2.071, 1.317], [2.182, 4.324, 6.987], [0.419, 5.003, 10.504], [6.926, 4.998, 6.591], [9.158, 4.85, 1.184], [9.667, 6.912, 10.293], [0.555, 3.851, 5.225], [5.76, 10.599, 0.079], [7.862, 10.171, 1.933], [6.931, 3.703, 2.398], [8.742, 9.7, 5.289], [0.856, 8.096, 9.772], [3.514, 0.004, 4.848], [3.166, 3.606, 9.343], [3.775, 8.675, 4.277], [8.278, 3.592, 5.407], [3.439, 0.941, 10.057], [9.484, 0.41, 8.438], [6.15, 10.544, 4.276], [2.29, 6.596, 0.296], [10.267, 2.517, 6.877], [5.461, 5.356, 4.22], [7.692, 9.023, 10.281], [9.3, 0.881, 3.551], [1.074, 4.11, 2.0], [1.331, 9.799, 4.388], [1.083, 9.2, 7.088], [0.843, 6.489, 7.544], [4.08, 3.768, 2.354], [10.462, 10.149, 0.175], [7.078, 5.524, 10.365], [10.201, 9.534, 2.691], [5.517, 7.603, 5.497], [2.535, 5.251, 4.326], [9.737, 3.441, 3.434], [9.624, 8.656, 8.087], [4.316, 5.672, 9.287], [5.259, 7.585, 0.088], [0.323, 7.016, 4.427]], "Ta": [[9.592, 0.219, 1.712], [0.425, 8.23, 2.935], [4.017, 10.873, 0.457], [9.636, 2.183, 4.84], [4.11, 6.648, 4.566], [1.775, 0.647, 3.65], [9.122, 10.257, 9.909], [6.64, 2.894, 6.51], [10.936, 3.441, 0.464], [3.476, 7.674, 1.107], [0.884, 5.718, 5.762], [6.816, 9.014, 0.975], [2.479, 9.177, 5.819], [1.288, 2.604, 6.571]]}}, "run_times": ["melt and quench on the learned potential PET-MAD-S 1.6 (with VASP's single points, to correct its pressure), 6 runs (97 to 104 atoms): 8,005 to 14,475 s each on 4 vCPUs (AMD EPYC, Intel Xeon).", "r²SCAN+rVV10 relaxation in VASP, 6 runs (97 to 104 atoms): 1,177 to 3,956 s each on 16 vCPUs (AMD EPYC, Intel Xeon).", "r²SCAN response to a field in VASP, 4 runs (97 to 104 atoms): 1,537 to 3,953 s each on 16 vCPUs (AMD EPYC, Intel Xeon).", "r²SCAN response to a field in VASP (again, by damped steps, as the Born charges had missed their sum rule) (104 atoms): 3,497 s on 16 vCPUs (AMD EPYC).", "r²SCAN+rVV10 force constants in VASP, 4 runs (97 to 104 atoms): 875 to 1,981 s each on 16 vCPUs (AMD EPYC).", "r²SCAN+rVV10 elastic constants in VASP, 5 runs (97 to 104 atoms): 1,348 to 2,736 s each on 16 vCPUs (AMD EPYC, Intel Xeon).", "HSE06 levels in VASP, 4 runs (97 to 104 atoms): 273 to 478 s each on 16 vCPUs (AMD EPYC, Intel Xeon).", "r²SCAN optical spectrum in VASP, 4 runs (97 to 104 atoms): 493 to 1,170 s each on 16 vCPUs (AMD EPYC).", "r²SCAN+rVV10 elastic constants in VASP, with no result: 1,988 s on 16 vCPUs (AMD EPYC)."]}